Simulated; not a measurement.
{"formula": "Li2BaBe4O6", "space_group": "P4/ncc", "property": "Bader charges", "method": {"name": "r²SCAN, with Bader's analysis of the density", "program": "our DFT code", "known_error": "In our tests on over 100 crystals, our DFT code's and VASP's mean charges of an element differed by 0.01 e in the median, and by about 0.3 e at most, in perchlorates, where our DFT code's match a calculation with all the electrons."}, "notes": ["A Bader charge is not an oxidation state: in a salt it's usually smaller, and in an alloy it also counts how the atoms share the space.", "Our own script averages the atoms' charges, and gives any maximum of the density on a bond between two like atoms of a non-metal or metalloid to those atoms.", "The remaining notes are on the crystal's structure and ground state.", "The gap in r²SCAN is typically 20 to 30% too narrow, by our tests."], "structure": {"origin_choice": 2, "cell": {"a": 7.265, "c": 8.869}, "sites": [["Li", "8f", 0.1351, 0.8649, 0.25], ["Ba", "4c", 0.25, 0.25, 0.1739], ["Be", "16g", 0.0336, 0.6205, 0.0773], ["O", "8f", 0.5972, 0.4028, 0.25], ["O", "16g", 0.0057, 0.6595, 0.546]], "relaxed_in": "r²SCAN", "starting_structure": "a calculated one from the Open Quantum Materials Database"}, "values": {"mean_charges_e": {"Li": 0.89, "Ba": 1.56, "Be": 1.76, "O": -1.73}, "mean_basin_volumes_Å3": {"Li": 2.9, "Ba": 21.3, "Be": 1.4, "O": 14.1}}, "ground_state": {"method": "r²SCAN", "program": "our DFT code", "energy_above_hull_meV_per_atom": 0, "magnetic_order": "none"}, "run_times": {"this_property": ["Our DFT code, r²SCAN single point with Bader charges (52 atoms, 5×5×5 k-mesh): 17 s on 16 vCPUs (Intel Xeon)."]}}